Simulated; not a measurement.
{"formula": "Li3Ba2USe6", "space_group": "C2/m", "property": "magnetic ground state among collinear orders", "method": {"name": "r²SCAN+rVV10", "program": "dft", "known_error": "On compounds of Ce, Yb and the actinides in our tests, it told rightly whether a magnet has a net moment or is an antiferromagnet in 29 of 41, and gave moments to 30 of 43 that have no magnetic order. Its competing phases and elements may have used any of our builds. Put on one zero, their energies agreed within 0.13 meV per atom in nine of ten, but about one magnetic run in fifty ended in another state."}, "notes": ["The moments are spins alone, and a site's is that within a sphere whose radius is about 0.4 of its atom's shortest bond.", "A label such as Se1 counts that element's sites, in the structure's order.", "The values with spin–orbit coupling rest on a further run, with no atom moved and the spins started along c. All the others leave it out. A small change in an actinide's spin doesn't show that the coupling matters little.", "A partly filled 5f shell has several states in r²SCAN, and a calculation can end in one that is up to 0.1 eV per atom above the lowest, with another gap and another ranking of the magnetic orders.", "The moments on uranium are the spins alone, without the orbital moment, which opposes the spin and is usually as large or larger. The real moments on uranium, and their order, may be quite different, or they may vanish.", "r²SCAN puts the filled 5f levels of uranium too high and the empty ones too low, so the real gap may be much wider than r²SCAN's.", "With spin–orbit coupling a gap in r²SCAN+rVV10 is usually too narrow, so it needn't be nearer the real one than the gap without."], "caution": "Some of these results are doubtful; see the notes after them.", "values": {"magnetic_order": "antiferromagnetic", "kind_of_order_is_decided_in_this_method": true, "net_moment_μB_per_formula_unit": 0.0, "site_moments_μB": {"U": [1.35, -1.35], "Se1": [0.04, -0.04], "Se2": [0.05, -0.05]}, "with_spin_orbit": {"sizes_of_spin_moments_μB": {"U": 1.22}}, "without_it_on_the_same_k_points": {"sizes_of_spin_moments_μB": {"U": 1.35}}, "list_of_orders": [{"order": "the ground state's order (spins opposed in all of the U–U pairs at 6.69 Å, none at 7.50 Å and none at 7.97 Å)", "energy_meV_per_magnetic_atom": -4.6}, {"order": "spins opposed in all of the U–U pairs at 6.69 Å, none at 7.50 Å and all at 7.97 Å", "energy_meV_per_magnetic_atom": -2.8}, {"order": "spins opposed in none of the U–U pairs at 6.69 Å, all at 7.50 Å and half at 7.97 Å", "energy_meV_per_magnetic_atom": -2.5}, {"order": "spins opposed in all of the U–U pairs at 6.69 Å, all at 7.50 Å and half at 7.97 Å", "energy_meV_per_magnetic_atom": -2.1}, {"order": "parallel spins", "energy_meV_per_magnetic_atom": 0}]}, "structure": {"cell": {"a": 7.499, "b": 14.06, "c": 6.688, "beta": 110.21}, "sites": [["Li", "2a", 0, 0, 0], ["Li", "4g", 0, 0.3886, 0], ["Ba", "4h", 0, 0.1759, 0.5], ["U", "2d", 0, 0.5, 0.5], ["Se", "4i", 0.2614, 0, 0.7334], ["Se", "8j", 0.2207, 0.3611, 0.7687]], "relaxed_in": "r²SCAN+rVV10", "starting_structure": "a calculated one from the Alexandria database"}, "ground_state": {"method": "r²SCAN+rVV10", "program": "dft", "energy_above_hull_meV_per_atom": 57}, "notes_on_the_results": {"notes": ["By their coarse meshes of k-points, the list's energies can be several meV off.", "Spins are opposed in all of the U–U pairs at 6.69 Å and in none at 7.50 Å. The spins form alternating (001) layers, 6.3 Å apart. With its spins parallel, the net moment is 1.00 μB per formula unit, which counts the spin outside the spheres too.", "This is the lowest state found from seven collinear starts. The list's distances and energies, per U, are from rougher runs with fewer k-points, on the structure relaxed from parallel spins. With the full k-points, and relaxed only where that promised a gain, this state lies 4.7 meV per U below parallel spins. Relaxing this order promised next to no gain, so its structure is the one to which the parallel start relaxed. The list leaves out further states, from −2.1 up.", "The ground state's band edges weren't searched for again with spin–orbit coupling, so its gap with that may be too wide."]}}